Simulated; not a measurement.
{"formula": "Ba2VN3", "space_group": "Cmce", "property": "point defect", "of": {"defect": "interstitial Ba"}, "method": {"name": "HSE06 supercell at one k-point, with the atoms held where r²SCAN left them after a search in PBEsol, and corrected for its size", "program": "VASP 6.6.1, with our DFT code for the band gap and the permittivities, and pydefect 0.10.1 for the correction"}, "notes": ["Charges from +2 to 0 were calculated, in a supercell of 72 atoms whose images lie 10.6 Å apart. There, at one mean-value k-point, away from Γ, VASP relaxed six defect structures with PBEsol, and then, with r²SCAN, the best at each charge that the defect held. A relaxation stops, often at its first step in the second functional, once it is predicted to gain under 4 meV more in the first or 8 meV in the second, and that gain is counted. One that runs out of steps may have up to 50 meV left. The size correction (after Kumagai and Oba) uses a static permittivity of 18 to 26 by axis.", "Only its likeliest places were calculated, so a lower one may have been missed. Only the nearest neighbours are listed, so longer bonds may be left out.", "The remaining notes are on the crystal's structure and ground state.", "The gap in r²SCAN is typically 20 to 30% too narrow, by our tests."], "caution": "Some of these results are doubtful; see the notes after them.", "values": {"host_band_gap_eV": 2.4, "stable_charges": [2, 1, 0], "further_charges_may_be_stable": true, "transition_levels": [{"charges": "+2/+1", "above_valence_band_eV": null, "below_conduction_band_eV": null}, {"charges": "+1/0", "above_valence_band_eV": null, "below_conduction_band_eV": null}]}, "structure": {"cell": {"a": 5.885, "b": 11.576, "c": 12.998}, "sites": [["Ba", "8f", 0, 0.0558, 0.1456], ["Ba", "8f", 0, 0.1411, 0.5775], ["V", "8f", 0, 0.245, 0.3321], ["N", "8e", 0.25, 0.277, 0.25], ["N", "8f", 0, 0.0961, 0.3658], ["N", "8f", 0, 0.1665, 0.9426]], "relaxed_in": "r²SCAN", "starting_structure": "a calculated one from the Materials Project"}, "ground_state": {"method": "r²SCAN", "program": "our DFT code", "energy_above_hull_meV_per_atom": 0, "magnetic_order": "none"}, "notes_on_the_results": {"notes": ["VASP then ran HSE06 on three of the defect's structures and on the perfect cell, with the atoms held. Those are the states that were stable in r²SCAN or might become so, and the hybrid hasn't tested any other charge. The valence-band top is the perfect cell's highest level, moved by r²SCAN's step from its k-point to the true top, and the gap of 2.4 eV is HSE06's by our DFT code.", "A carrier is widely spread in the hybrid. In so small a cell its exchange with itself and the size correction then make its level too deep, so that isn't settled.", "As the Fermi level rises through the gap, the defect's charge goes from +2 to +1, then 0. (+2/+1) isn't settled, and came out 2.00 eV above the valence-band top and 0.40 eV below the conduction-band bottom. (+1/0) isn't settled: at a charge of 0, a further electron may well be held like the one before it, but this method can't show by how much. It isn't known whether the defect can turn negative.", "Counting from the valence-band top, the study from r²SCAN's energies, in the same gap, has (+2/+1) at 2.20 eV; (+1/0) not settled.", "At a charge of +2, it has 4 N at 2.59 to 3.07 Å and 2 Ba at 3.05 Å, and 2 Ba atoms have moved 0.9 Å away from it. At a charge of +1, with one unpaired electron and 69% of the atoms' spin on six V, it has 5 N at 2.61 to 3.17 Å and 2 Ba at 3.03 to 3.07 Å, and 2 Ba atoms have moved 0.9 Å away from it.", "In HSE06 some of the charge is in a band at a charge of 0, so that state is left out.", "At a charge of +1 a carrier has a wide orbital, which in so small a cell gains up to 0.10 eV too much by exchange with itself, so it may be bound that much less.", "These further numbers aren't settled. A state at a charge of 0 isn't counted, since some of the charge is in a band. If it is counted, then by HSE06's own states, at +2, +1 and 0, (+1/0) lies 0.02 eV inside the conduction band. The energy of so spread an electron depends on the cell. At its one k-point, the perfect crystal's lowest empty level lies 0.10 eV above the conduction-band bottom, and the electron gains up to 0.10 eV by exchange with itself.", "HSE06 often makes so wide a gap too narrow, by a few tenths of an eV or, in the widest, by over 2 eV, so levels may lie further from one edge or both than is given, and one just inside the true gap may be missed.", "The remaining notes are on the crystal's structure and ground state.", "Learned potentials relaxed some other structures of this formula and put them higher, and DFT didn't calculate them, so one may still be lower."], "on_the_method": {"known_error": "This sort of defect wasn't checked systematically, but donors' levels deeper than 0.1 eV were 0.3 eV from measured ones on average, and anion vacancies' 0.5 eV."}}, "run_times": {"this_property": ["Our DFT code, r²SCAN single point (24 atoms, 24 k-points): 13 s on 4 vCPUs (AMD EPYC).", "Our DFT code, HSE06 single point with band energies (24 atoms, 24 k-points, bands at 1 k-point): 3.1 min on 16 vCPUs (AMD EPYC).", "Our DFT code, r²SCAN single point with band energies (24 atoms, 75 k-points, bands at 4 k-points): 8 s on 16 vCPUs (AMD EPYC).", "Our DFT code, r²SCAN DFPT Γ-point phonons, permittivity and Born charges with their ground state (24 atoms, 48 k-points, further k-points of its own for the field's response): 1.9 min on 16 vCPUs (AMD EPYC).", "pydefect, finite-size charge corrections, 9 runs: 2 s each on 4 vCPUs, summing to 18 s.", "Its runs, timed or not, include those on the perfect crystal, and the semilocal search for the defect's structures."]}}